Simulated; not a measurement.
{"material": "amorphous Sb₂₈Ge₁₃Ga₆Te₅₃", "nominal_atomic_percent": {"Ga": 6.0, "Ge": 13.0, "Sb": 28.0, "Te": 53.0}, "how_its_cells_were_made": "A learned potential (a NEP) cooled 6 melts of about 100 atoms (starting temperature 1200 K) at 0.7 to 2.1 K/ps, under 0.3 GPa, and another, PET-MAD, annealed them. VASP, in r²SCAN+rVV10 without spin, then relaxed each glass's atoms and volume at 0 K. The melts were cooled under a load, which was chosen to bring six trial glasses near their measured densities. So fast a quench leaves more disorder than a real glass has, and the composition may really crystallise or unmix.", "cell": "Number 3 of 6. One cell's values scatter about the glass's.", "atoms_in_the_cell": {"Ga": 6, "Ge": 13, "Sb": 28, "Te": 53}, "structure": {"method": "A learned potential's quench, last relaxed in r²SCAN+rVV10 by our DFT code.", "cubic_cell_side_angstrom": 14.968, "positions_angstrom": {"Ga": [[0.46, 1.31, 6.77], [1.53, 13.63, 5.1], [8.42, 1.15, 9.42], [6.83, 10.07, 3.64], [2.2, 2.98, 12.61], [12.33, 13.42, 13.63]], "Ge": [[1.3, 4.89, 0.41], [7.94, 4.41, 9.09], [14.92, 0.3, 10.34], [11.91, 13.46, 10.04], [10.67, 4.98, 11.37], [5.88, 9.26, 8.01], [7.74, 9.95, 14.28], [6.64, 13.04, 8.93], [3.3, 10.18, 5.46], [11.5, 1.93, 5.63], [4.98, 1.61, 8.99], [1.29, 12.2, 0.97], [5.11, 13.38, 4.22]], "Sb": [[0.05, 9.66, 1.62], [4.12, 1.7, 5.35], [0.15, 9.34, 13.73], [8.7, 0.35, 12.9], [8.23, 2.59, 3.39], [9.55, 8.24, 9.68], [0.78, 7.88, 6.52], [5.46, 6.62, 1.82], [12.86, 12.9, 6.32], [10.74, 6.13, 5.74], [4.76, 8.09, 12.37], [14.24, 6.75, 3.23], [11.82, 6.65, 8.55], [1.8, 8.76, 9.13], [9.33, 5.08, 2.44], [10.63, 8.34, 1.75], [4.61, 2.07, 0.94], [9.13, 13.98, 4.64], [2.83, 4.7, 7.91], [8.23, 4.93, 14.74], [11.88, 3.83, 1.79], [0.65, 6.33, 10.36], [3.58, 7.47, 5.55], [13.94, 10.04, 10.59], [13.04, 9.24, 7.91], [14.59, 1.4, 14.68], [5.79, 0.07, 13.14], [9.88, 10.03, 5.52]], "Te": [[8.21, 6.19, 11.18], [12.42, 10.29, 0.71], [6.86, 10.24, 10.37], [8.44, 7.5, 7.18], [6.68, 2.64, 10.87], [7.12, 0.43, 7.23], [10.61, 14.58, 7.06], [7.43, 2.1, 0.38], [9.27, 3.49, 6.03], [5.3, 8.98, 0.21], [0.87, 11.1, 5.04], [2.97, 14.68, 3.18], [4.05, 11.28, 7.69], [10.36, 2.97, 9.45], [13.92, 13.61, 0.82], [5.43, 3.92, 7.08], [11.16, 12.15, 3.88], [4.72, 14.12, 10.63], [4.43, 10.83, 11.79], [2.1, 7.31, 13.01], [12.57, 0.47, 11.93], [12.84, 6.34, 0.76], [1.94, 0.47, 13.34], [4.25, 7.35, 9.32], [2.47, 14.67, 7.34], [13.18, 7.31, 11.45], [10.51, 3.64, 13.69], [9.5, 7.75, 14.16], [13.67, 1.93, 8.52], [6.9, 7.49, 4.09], [8.6, 10.69, 1.79], [9.85, 13.42, 14.61], [7.48, 11.5, 5.83], [14.85, 4.08, 13.11], [5.1, 3.61, 3.29], [10.72, 1.0, 3.09], [14.2, 0.01, 4.75], [0.91, 2.64, 1.9], [3.93, 4.29, 14.19], [1.57, 11.69, 13.26], [4.39, 10.97, 3.14], [1.74, 3.32, 5.53], [11.75, 11.36, 11.92], [2.84, 7.18, 2.85], [14.62, 5.5, 7.59], [5.64, 12.76, 14.88], [6.71, 14.05, 2.19], [12.55, 8.5, 4.55], [2.5, 2.66, 9.98], [13.0, 4.34, 4.39], [14.46, 12.85, 8.99], [10.78, 10.95, 8.05], [8.85, 13.74, 10.5]]}}, "density": {"method": "The volume that VASP's r²SCAN+rVV10 gave after the learned potential's quench.", "known_error": "It was about 4% under the measured density in 32 chalcogenide glasses and films.", "g_per_cm3": 5.71}, "thermal_conductivity": {"method": "Calculated by the harmonic theory of Allen and Feldman, in r²SCAN+rVV10 without spin, by our plane-wave PAW DFT code. That relaxed the cell's atoms again at its volume, to 0.003 eV/Å, and found its force constants by perturbation theory, at 420 eV and Γ. They were interpolated to 4×4×4 wavevectors, with the long-ranged forces of the Born charges. A mode's diffusivity sums its couplings to the others by the heat flux, and we gave that sum's delta function a Gaussian's standard deviation of 0.29 meV, which is four spacings of the lower half of the modes. The modes have Bose–Einstein statistics, and the structure is frozen at every temperature. Anharmonicity, the long free paths of sound waves, any electrons' heat and a film's interfaces are left out.", "known_error": "It usually reads low, and it failed its check on changes. For about 35 chalcogenide glasses and films at room temperature, it gave a median of about 0.75 of the measured value, and 0.6 to 1.15 for eight in ten. Most bulk selenides read about 0.7, as did Ge₂Sb₂Te₅, the best-measured film, while one laboratory's films and two Te-rich glasses mostly read high. It followed the changes among bulk Ge–Ga–Se glasses, but among like tellurides it did worse than assuming none. Other temperatures are unchecked, and many such glasses soften or crystallise below 600 K.", "at_300_k_w_per_m_k": 0.152, "along_x_y_and_z_at_300_k_w_per_m_k": [0.153, 0.15, 0.152], "by_temperature_w_per_m_k": {"100 K": 0.142, "150 K": 0.148, "200 K": 0.15, "250 K": 0.151, "300 K": 0.152, "400 K": 0.153, "500 K": 0.153, "600 K": 0.153}}, "dielectric_response": {"method": "Perturbation theory in r²SCAN+rVV10 by our DFT code, on one shifted k-point, with the ions' part from the harmonic modes at Γ. One soft mode can dominate that part in a cell.", "known_error": "These weren't checked against measurements, and defect levels in a quenched cell's gap can inflate them. In 99 chalcogenide cells the electronic constant was a median 6% above that of a method in VASP, and the static one 9%. In this cell, the program warned that the k-points may be too few for this response.", "electronic_dielectric_constant": 20.4, "static_dielectric_constant": 41.4, "mean_born_charges_e": {"Ga": 2.49, "Ge": 2.29, "Sb": 2.56, "Te": -2.19}}, "notes_on_the_results": {"remarks": ["1 of the 6 melts showed Bragg peaks at first, and ended amorphous only when cooled again, faster."]}, "run_times": ["r²SCAN+rVV10 relaxation, perturbation theory with a field and Allen–Feldman sums in our DFT code (100 atoms): 4,184 s on 16 vCPUs (AMD EPYC)."]}